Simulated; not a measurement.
{"property": "XPS core-level shifts at a defect", "host": "monoclinic ZrO₂", "formula": "ZrO2", "space_group": "P2_1/c", "defect": "Hf on a site of Zr next to Mg on a site of Zr", "symbol": "Hf_Zr–Mg_Zr(0)", "charge": 0, "series": ["Core-level shifts of Hf in monoclinic ZrO₂", "Core-level shifts of Mg in monoclinic ZrO₂", "Core-level shifts of the host's atoms around a guest on a site of Zr next to Mg on a site of Zr in monoclinic ZrO₂"], "method": "Every value is calculated by DFT, and not measured, in the plane-wave PAW program VASP 6.6.1. The cell has 144 sites, on a lattice from r²SCAN in our DFT code, with one mean-value k-point, a cutoff of 410 eV and the PAW files Hf_sv_GW, Mg_GW, O and Zr_sv. The start is the lowest state of this charge in an earlier search of many sites, shapes and spins, in r²SCAN and HSE06. Its relaxation is in the meta-GGA r²SCAN, as a closed shell. That state's bonds, charges and core levels are used to choose at most three atoms, within 5.5 Å of the defect. On that structure, r²SCAN, the screened hybrid HSE06 and the GGA PBEsol give each one's binding energy as the difference of two total energies (ΔSCF), without and with a whole core hole. Its electron leaves the cell, the valence electrons relax, and the atoms and the other core electrons are held. The hole has no spin, and there is no spin–orbit coupling. Such an energy holds a constant of the PAW file, so only its shift is given, from a reference in the same supercell. Our own code aligns each cell with the perfect one by its far atoms' core levels, and takes out the potential of a charged defect's images, as Kumagai and Oba's point charges (Phys. Rev. B 89, 195205) in the crystal's calculated static permittivity. Bader charges are from critic2, with the smooth valence density summed in the whole density's basins, so they can differ from all-electron ones. The warm-ups start from neutral atoms' density, which in a charged cell draws a harmless warning from VASP's mixer (BRMIX).", "definitions": "A positive shift is to a higher binding energy. It's that between two peaks of one sample, with one Fermi level, in the limit of few defects. A defect that moves the Fermi level also moves all the peaks together, which isn't counted. A charged defect's own potential is counted, with no screening by free carriers or by a nearby defect of the other sign. The initial-state part is from the Kohn–Sham core level in the ground state, and the screening part is the rest, which is negative where the electrons screen the hole better than at the reference. The final state is the one that an SCF with a closed shell reached, and there are no satellites, widths or intensities. Few atoms lie beside a dilute defect, so a shift doesn't show that its peak could be seen. A small v is a vacancy.", "lab_check": "This method missed its lab check, whose mark was a mean miss of 25%. On 36 shifts of a host's atom with one or two known bonds changed, r²SCAN's mean miss was 0.63 eV, or 56% of the measured shifts' mean size (59% in HSE06 and 52% in PBEsol). Of the 34 that were measured at 0.3 eV or more, it gave 33 the right sign and 1 almost no shift, but it gave the smaller shift of Si–H in silicon the wrong sign. All are lines of O, C, Si, Ge or As, so no metal's line was checked, and none was measured at a lone defect in a bulk crystal. They are of the same bond at a surface, at an interface or in a film, where its strain, screening and charge differ. Our shift was too large in 13 of the 14 where our defect was charged (mostly O–H), and too small in 15 of the 22 where it was neutral. On 6 shifts between two forms of a guest, mostly in heavily doped or implanted samples, r²SCAN's mean miss was 2.55 eV (89%), with every sign right. Most of that miss is from two shifts in SiO₂ between forms of opposite charge, which it made about 2.5 times too large.", "known_error": "In our tests in r²SCAN, a cell about twice as large moved 35 shifts at 16 charged defects by a mean 0.02 eV (1.5% of their mean size) and at most 0.08, and 12 shifts at 6 neutral ones by a mean 0.04 eV (6%) and at most 0.15, at a deep defect in silicon. A cutoff of 600 eV with harder PAW files for the light elements moved 20 shifts by a mean 0.01 eV (0.7%). Like atoms' core levels in the perfect cells differ by up to 0.04 eV, and mostly by under 0.01, so a shift of under 0.1 eV means little. Searching 61 defects again, with three times the random moves, found a lower state at 7 of their 183 stable charges (4%).", "notes": ["In our tests on a few gas molecules, this PAW file for Hf, with its frozen core, made Hf 4f shifts from the HfO₂ molecule's line about 0.3 eV (19%) larger than all-electron ΔSCF's in PySCF.", "In our test on one pair of gas molecules, the frozen core of this PAW file for Mg made the Mg 2p shift 13% larger than all-electron ΔSCF's in PySCF."], "lines": [{"line": "Hf 4f", "atom": "Hf1", "which": "the defect's own Hf", "neighbours_in_r²SCAN": "7 O at 2.05 to 2.26 Å", "Bader_charge_in_r²SCAN_e": 2.65, "against": "the line of Hf_Zr(0) in the same crystal", "shift_eV": {"r²SCAN": -0.14, "HSE06": -0.15, "PBEsol": -0.12}, "agreement_between_methods": "The three methods agree on the sign. They span 0.03 eV, or 22% of their mean size.", "parts_in_r²SCAN_eV": {"initial_state": -0.15, "screening": 0.01}, "alignment_and_images_included_in_r²SCAN_eV": -0.12, "reference_sites_in_r²SCAN": [{"neighbours": "7 O at 2.04 to 2.25 Å", "Bader_charge_e": 2.65}]}, {"line": "Mg 2p", "atom": "Mg2", "which": "the defect's own Mg", "neighbours_in_r²SCAN": "7 O at 2.03 to 2.35 Å", "Bader_charge_in_r²SCAN_e": 1.71, "against": "the line of Mg_Zr(-2) in the same crystal", "shift_eV": {"r²SCAN": 0.44, "HSE06": 0.48, "PBEsol": 0.42}, "agreement_between_methods": "The three methods agree on the sign. They span 0.06 eV, or 13% of their mean size.", "parts_in_r²SCAN_eV": {"initial_state": 0.44, "screening": 0.0}, "alignment_and_images_included_in_r²SCAN_eV": 0.29, "reference_sites_in_r²SCAN": [{"neighbours": "7 O at 2.02 to 2.52 Å", "Bader_charge_e": 1.71}]}, {"line": "O 1s", "atom": "O6", "which": "the O whose bonds the defect changes most, or one of several such, which is on or near a site of its own, 2.1 Å from the nearest part of the defect", "neighbours_in_r²SCAN": "1 O at 1.49 Å, 1 Mg at 2.06 Å and 1 Zr at 2.22 Å", "Bader_charge_in_r²SCAN_e": -0.75, "against": "the line of O on the same kind of site in the perfect crystal", "shift_eV": {"r²SCAN": 2.16, "HSE06": 2.28, "PBEsol": 2.01}, "shift_from_the_mean_line_of_all_its_sites_eV": {"r²SCAN": 1.94, "HSE06": 2.03, "PBEsol": 1.79}, "agreement_between_methods": "The three methods agree on the sign. They span 0.27 eV, or 13% of their mean size.", "parts_in_r²SCAN_eV": {"initial_state": 1.87, "screening": 0.29}, "alignment_and_images_included_in_r²SCAN_eV": -0.13, "reference_sites_in_r²SCAN": [{"share": 0.5, "neighbours": "4 Zr at 2.15 to 2.27 Å", "Bader_charge_e": -1.36, "shift_from_the_mean_eV": 0.22}, {"is_this_atom's": true, "share": 0.5, "neighbours": "3 Zr at 2.05 to 2.16 Å", "Bader_charge_e": -1.3, "shift_from_the_mean_eV": -0.22}]}], "structure_in_r²SCAN": {"shape": "One Hf lies on a 7-fold site of Zr, with 7 O at 2.05 to 2.26 Å. One Mg lies on a 7-fold site of Zr, with 7 O at 2.03 to 2.35 Å. Those two atoms are 3.23 Å apart. Of the host's other atoms, these have drawn together: O–O from 2.80 to 1.49 Å. Of the host's other atoms, these have drawn apart: O–Zr from 2.16 to 3.01 Å.", "largest_force_eV_per_Å": 0.03, "triplet_above_the_closed_shell_at_this_structure_and_k_point_eV": 3.11, "nearest_and_most_shifted_atoms": {"columns": "atom, x, y and z (Å from the defect's middle), Bader charge (e), and initial-state shift (eV; Hf 4f, Mg 2p, O 1s and Zr 3d) from its own site in the perfect crystal, or for one of the defect's own atoms from its reference", "rows": ["Hf1 1.076 1.182 0.213 +2.65 -0.15", "Mg2 -1.076 -1.182 -0.213 +1.71 +0.44", "O3 -0.439 0.115 1.220 -1.38 -0.48", "O4 2.307 -0.271 -0.535 -1.30 -0.11", "O5 -2.864 -0.232 -0.578 -1.32 -0.43", "O6 -2.278 -2.850 -0.282 -0.75 +1.87", "O7 2.779 2.336 0.525 -1.30 -0.09", "O8 -0.018 0.177 -1.436 -1.38 -0.30", "O9 1.889 0.488 2.084 -1.30 -0.13", "O10 0.434 2.695 -1.181 -1.36 -0.10", "O11 0.008 2.758 1.423 -1.36 -0.05", "O12 0.396 -2.533 -1.261 -1.38 -0.38", "O13 -2.219 -2.478 -1.726 -0.77 +2.24", "O14 -0.100 -2.512 1.466 -1.36 -0.19", "Zr15 3.572 1.627 2.410 +2.66 -0.08", "Zr16 -3.685 -0.933 -2.351 +2.64 +0.06", "Zr17 -4.037 1.179 0.211 +2.64 -0.21"]}, "references": {"Hf_Zr(0)": "One Hf lies on a 7-fold site of Zr, with 7 O at 2.04 to 2.25 Å.", "Mg_Zr(-2)": "One Mg lies on a 7-fold site of Zr, with 7 O at 2.02 to 2.52 Å."}, "primitive_cell_Å": ["5.1534 0.0000 -0.0098", "0.0000 5.2249 0.0000", "-0.8617 0.0000 5.2606"], "supercell_matrix": [[-1, -2, -1], [1, -2, 1], [-2, 1, 1]], "nearest_image_Å": 12.5}, "run_times": ["r²SCAN relaxation in VASP, with core levels and a triplet's single point, 3 runs (144 atoms): 529 to 1,344 s each on 16 vCPUs (AMD EPYC).", "r²SCAN relaxation of the perfect cell in VASP, with core levels and Bader charges (144 atoms): 405 s on 16 vCPUs (AMD EPYC).", "r²SCAN single point in VASP, and its Bader charges in critic2, 4 runs (144 atoms): 195 to 397 s each on 16 vCPUs (AMD EPYC, Intel Xeon).", "r²SCAN single points without a core hole and with each, in VASP, from a semilocal warm-up, 4 runs (144 atoms): 358 to 912 s each on 16 vCPUs (AMD EPYC, Intel Xeon).", "HSE06 single point without a core hole, in VASP, from a semilocal warm-up, 4 runs (144 atoms): 838 to 1,439 s each on 16 vCPUs (AMD EPYC).", "HSE06 single point with a core hole, in VASP, from a semilocal warm-up, 7 runs (144 atoms): 1,112 to 1,674 s each on 16 vCPUs (AMD EPYC, Intel Xeon).", "PBEsol single points without a core hole and with each, in VASP, from a semilocal warm-up, 4 runs (144 atoms): 213 to 711 s each on 16 vCPUs (AMD EPYC, Intel Xeon).", "PBEsol single point without a core hole, in VASP, from a semilocal warm-up (144 atoms): 140 s on 16 vCPUs (AMD EPYC)."]}